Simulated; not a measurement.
{"formula": "Pb2(C2O4)Br2", "space_group": "C2/m", "property": "band gap", "method": {"name": "HSE06, without phonons or spin–orbit coupling, but for the values that name the coupling", "program": "dft", "known_error": "In our tests on ten halides of Tl or Pb, HSE06 without spin–orbit coupling missed the measured gap by 0.3 eV on average, either way."}, "notes": ["HSE06's band edges were sought on its k-mesh, at points where the ground state's bands lie at or near their edges, and where its own levels pointed to a narrower gap. So a place that symmetry doesn't fix is usually taken from those bands, and is only rough.", "The change that spin–orbit coupling makes to the gap is from HSE06 made self-consistent with it.", "In our tests on five halides of Tl or Pb, HSE06's gap with the coupling was 0.4 to 1.0 eV narrower than the measured one.", "Coordinates of k are in the reciprocal axes of the conventional cell."], "values": {"band_gap_eV": 3.8, "gap_type": "indirect", "valence_top_at": "near k = (0.42, 0.38, −0.47)", "conduction_bottom_at": "near k = (0.19, 0, −0.44)", "least_direct_gap_eV": 3.94, "least_direct_gap_at": "near k = (0.1, 0, 0.22)", "band_gap_with_spin_orbit_eV": 3.61, "least_direct_gap_with_spin_orbit_eV": 3.65}, "structure": {"cell": {"a": 5.981, "b": 5.95, "c": 9.775, "beta": 95.96}, "sites": [["Pb", "4i", 0.273, 0, 0.7361], ["C", "4g", 0, 0.1305, 0], ["O", "8j", 0.0592, 0.2278, 0.8956], ["Br", "4i", 0.2308, 0, 0.3828]], "relaxed_in": "r²SCAN+rVV10", "starting_structure": "a calculated one from the Alexandria database"}, "ground_state": {"method": "r²SCAN+rVV10", "program": "dft", "energy_above_hull_meV_per_atom": 45, "band_gap_eV": 2.95, "band_gap_with_spin_orbit_eV": 2.83, "magnetic_order": "none"}, "run_times": {"this_property": ["HSE06 single point with band energies, 2 runs (10 atoms): 11 s (64 k-points, bands at 4 k-points) and 13 s (30 k-points, bands at 5 k-points) on 16 vCPUs (Intel Xeon).", "HSE06+SOC single point with band energies (10 atoms, 30 k-points, bands at 5 k-points): 71 s on 16 vCPUs (Intel Xeon).", "Together these used 25 vCPU-minutes."]}}